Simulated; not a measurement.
{"formula": "Tl2PdSe2", "space_group": "Pbam", "property": "band gap", "method": {"name": "HSE06, without phonons or spin–orbit coupling, but for the values that name the coupling", "program": "dft", "known_error": "In our tests on nine compounds of Pd, Pt or Ir without moments, none an oxide, fluoride or chloride, HSE06 missed the measured gap by 0.3 eV on average, either way."}, "notes": ["HSE06's band edges were sought on its k-mesh, at points where the ground state's bands lie at or near their edges, and where its own levels pointed to a narrower gap. So a place that symmetry doesn't fix is usually taken from those bands, and is only rough.", "The change that spin–orbit coupling makes to the gap is from HSE06 made self-consistent with it.", "Coordinates of k are in the reciprocal axes of the conventional cell."], "caution": "The crystal's structure or ground state is in some doubt; see the notes after the results.", "structure": {"cell": {"a": 6.035, "b": 11.373, "c": 3.695}, "sites": [["Tl", "4g", 0.1131, 0.347, 0], ["Pd", "2a", 0, 0, 0], ["Se", "4h", 0.1795, 0.1124, 0.5]], "relaxed_in": "r²SCAN+rVV10", "starting_structure": "a calculated one from the Materials Project"}, "values": {"band_gap_eV": 0.2, "gap_type": "indirect", "valence_top_at": "Γ", "conduction_bottom_at": "near k = (0, 0, 0.25)", "least_direct_gap_eV": 0.85, "least_direct_gap_at": "near k = (0, 0, 0.2)", "band_gap_with_spin_orbit_eV": 0.11, "least_direct_gap_with_spin_orbit_eV": 0.77}, "ground_state": {"method": "r²SCAN+rVV10", "program": "dft", "energy_above_hull_meV_per_atom": 0, "band_gap_eV": 0.0, "band_gap_with_spin_orbit_eV": 0.0, "magnetic_order": "none"}, "notes_on_the_results": {"notes": ["The remaining notes are on the crystal's structure and ground state.", "The ground state's bands, in r²SCAN+rVV10, touch or overlap only slightly, and that functional can close a real gap.", "Spin–orbit coupling takes the ground state's density of states at the Fermi level from 0.08 to 0.12 per eV per atom."]}, "run_times": {"this_property": ["HSE06 single point with band energies, 8 runs (10 atoms): from 25 s (20 k-points, bands at 8 k-points) to 60 s (64 k-points, bands at 5 k-points) on 16 vCPUs (AMD EPYC), summing to 5.2 min.", "HSE06 single point, 3 runs (10 atoms): from 38 s (20 k-points) to 97 s (64 k-points) on 16 vCPUs (AMD EPYC), summing to 3.3 min.", "HSE06+SOC single point with band energies, 3 runs (10 atoms, 48 k-points): from 3.0 min (bands at 3 k-points) to 5.1 min (bands at 8 k-points) on 32 vCPUs (AMD EPYC), summing to 13 min.", "Together these used 9.3 vCPU-hours."]}}